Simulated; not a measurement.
{"formula": "In2GaNpBr6", "space_group": "R3", "property": "band gap", "method": {"name": "HSE06, without phonons or spin–orbit coupling", "program": "dft", "known_error": "We have no test on such magnets, and in our tests on four magnetic dioxides of actinides HSE06 missed the measured gap by 0.3 eV on average."}, "notes": ["The least direct gap is taken within one spin.", "Spin–orbit coupling, which is left out, splits a partly filled f shell, and may change this gap markedly.", "Coordinates of k are in the reciprocal axes of the conventional cell.", "The remaining notes are on the crystal's structure and ground state.", "A partly filled 5f shell has several states in r²SCAN, and a calculation can end in one that is up to 0.1 eV per atom above the lowest, with another gap and another ranking of the magnetic orders.", "The ground state's moments on neptunium are the spins alone, without the orbital moments that spin–orbit coupling brings. The real moments on neptunium, and their order, may be quite different, or they may vanish.", "r²SCAN puts the filled 5f levels of neptunium too high and the empty ones too low, so the real gap may be much wider than r²SCAN's, as it was by 1.5 to 2 eV in our tests of three dioxides.", "r²SCAN+rVV10 can choose the wrong magnetic order, or give one to a crystal that really has none."], "caution": "The crystal's structure or ground state is in some doubt; see the notes after the results.", "values": {"band_gap_eV": 3.28, "gap_type": "indirect", "valence_top_at": "zone-boundary point k = (0, 0, 1.5)", "conduction_bottom_at": "zone-boundary point k = (0, 0.5, 1)", "least_direct_gap_eV": 3.35, "least_direct_gap_at": "zone-boundary point k = (0, 0, 1.5)", "band_gap_with_spin_orbit_eV": null}, "structure": {"cell": {"a": 8.157, "c": 18.418}, "sites": [["In", "3a", 0, 0, 0], ["In", "3a", 0, 0, 0.484], ["Ga", "3a", 0, 0, 0.2273], ["Np", "3a", 0, 0, 0.7141], ["Br", "9b", -0.0051, 0.4044, 0.4573], ["Br", "9b", 0.0732, 0.6856, 0.2782]], "relaxed_in": "r²SCAN+rVV10", "starting_structure": "a calculated one from the Alexandria database"}, "ground_state": {"method": "r²SCAN+rVV10", "program": "dft", "energy_above_hull_meV_per_atom": 106, "band_gap_eV": 1.86, "band_gap_with_spin_orbit_eV": 1.79, "magnetic_order": "ferromagnetic", "kind_of_order_is_decided_in_this_method": false}, "notes_on_the_results": {"notes": ["Both edges belong to the majority spin.", "HSE06 with spin–orbit coupling isn't set up here for magnets. The change that the coupling makes in r²SCAN+rVV10 would leave a gap of 3.21 eV, but what it does to this partly filled shell there needn't hold in HSE06.", "The remaining notes are on the crystal's structure and ground state.", "The crystal's relaxation moved far from the starting structure.", "The magnetic order is undecided, since the lowest states are too close to rank with confidence. The spins lie 7.7 Å or more apart and hardly couple, so they would be paramagnetic at all but the lowest temperatures."]}, "run_times": {"this_property": ["HSE06 single point with band energies, 3 runs (10 atoms, 3×3×3 k-mesh, spin-polarised): from 3.3 min (bands at 1 k-point) to 4.9 min (bands at 5 k-points) on 16 vCPUs (Intel Xeon), summing to 13 min.", "PBEsol+U single point, 3 runs (10 atoms, 9 k-points, spin-polarised): 14 to 35 s each on 4 vCPUs (Intel Xeon), summing to 73 s.", "PBEsol+U search for the lowest filling of the orbitals (10 atoms, 9 k-points, spin-polarised, light settings): 87 s on 4 vCPUs (Intel Xeon).", "Together these used 3.7 vCPU-hours."]}}